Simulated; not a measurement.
{"formula": "FeRh3Ir6", "space_group": "P2_1/m", "property": "magnetic ground state among collinear orders", "method": {"name": "r²SCAN", "program": "dft", "known_error": "On metals of V to Ni other than oxides and halides in our tests, it told rightly whether a magnet has a net moment or is an antiferromagnet in 82 of 96, made strong magnets' net moments 14% too large on average, and gave moments to 13 of 22 that have no magnetic order. Its competing phases and elements may have used any of our builds. Put on one zero, their energies agreed within 0.13 meV per atom in nine of ten, but about one magnetic run in fifty ended in another state."}, "notes": ["The moments are spins alone, and a site's is that within a sphere whose radius is about 0.4 of its atom's shortest bond.", "A label such as Rh1 counts that element's sites, in the structure's order.", "The values with spin–orbit coupling rest on a further run, with no atom moved and the spins started along c. All the others leave it out.", "r²SCAN puts the magnetic metals Cr, Fe and Co too low in energy beside many of their compounds, so one that has been made can seem unstable, most of all where that element is among its competing phases.", "Plain r²SCAN's moments in the antiferromagnetic metals that we tested were about right where the measured ones are large, but 1 to 2 μB too high where those are about 2 μB or less. Plain r²SCAN also gives moments, small or large, to many metals that have no magnetic order."], "caution": "Some of these results are doubtful; see the notes after them.", "structure": {"cell": {"a": 8.507, "b": 3.82, "c": 8.539, "beta": 90.33}, "sites": [["Fe", "2e", 0.0525, 0.25, 0.3982], ["Rh", "2e", 0.2498, 0.25, 0.0003], ["Rh", "2e", 0.4477, 0.25, 0.5983], ["Rh", "2e", 0.6519, 0.25, 0.2008], ["Ir", "2e", 0.1443, 0.25, 0.6947], ["Ir", "2e", 0.3495, 0.25, 0.3007], ["Ir", "2e", 0.5481, 0.25, 0.8983], ["Ir", "2e", 0.7578, 0.25, 0.5016], ["Ir", "2e", 0.8496, 0.25, 0.8005], ["Ir", "2e", 0.9514, 0.25, 0.1022]], "relaxed_in": "r²SCAN", "starting_structure": "a calculated one from the Alexandria database"}, "values": {"magnetic_order": "antiferromagnetic", "kind_of_order_is_decided_in_this_method": true, "net_moment_μB_per_formula_unit": 0.0, "site_moments_μB": {"Fe": [3.11, -3.11], "Rh1": [0.24, -0.24], "Rh2": [0.06, -0.06], "Ir1": [0.04, -0.04], "Ir2": [0.08, -0.08], "Ir3": [0.12, -0.12], "Ir4": [0.05, -0.05]}, "with_spin_orbit": {"sizes_of_spin_moments_μB": {"Fe": 3.08, "Rh": {"from": 0.04, "to": 0.2}}}, "without_it_on_the_same_k_points": {"sizes_of_spin_moments_μB": {"Fe": 3.1, "Rh": {"from": 0.05, "to": 0.23}}}, "list_of_orders": [{"order": "the ground state's order (spins opposed in all of the Fe–Fe pairs at 2.75 Å, all at 7.10 Å and none at 8.03 Å)", "energy_meV_per_magnetic_atom": -9.3}, {"order": "spins opposed in none of the Fe–Fe pairs at 2.75 Å, none at 7.10 Å and all at 8.03 Å", "energy_meV_per_magnetic_atom": -9.2}, {"order": "spins opposed in none of the Fe–Fe pairs at 2.75 Å, all at 7.10 Å and all at 8.03 Å", "energy_meV_per_magnetic_atom": -9.2}, {"order": "spins opposed in none of the Fe–Fe pairs at 2.75 Å, all at 7.10 Å and none at 8.03 Å", "energy_meV_per_magnetic_atom": -5.5}, {"order": "parallel spins", "energy_meV_per_magnetic_atom": 0}]}, "ground_state": {"method": "r²SCAN", "program": "dft", "energy_above_hull_meV_per_atom": 30}, "notes_on_the_results": {"notes": ["By their coarse meshes of k-points, the list's energies can be several meV off.", "Spins are opposed in all of the Fe–Fe pairs at 2.74 Å and in none at 3.82 Å. The spins form alternating (120) layers, 1.9 Å apart.", "This is the lowest state found from ten collinear starts. The list's distances and energies, per Fe, are from rougher runs with fewer k-points, on the structure relaxed from parallel spins. With the two compared states relaxed and with the full k-points, this state lies 13.1 meV per Fe below parallel spins. The list leaves out further states, from −3.5 up."]}}